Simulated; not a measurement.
{"formula": "GaN", "space_group": "P6_3mc", "property": "point defect", "of": {"defect": "Sr on Ga's site"}, "method": {"name": "DD-RSH-CAM supercell at one k-point, with the atoms relaxed from where r²SCAN left them after a search in PBEsol, and corrected for its size, with r²SCAN's changes of energy in a larger supercell of 140 atoms", "program": "VASP 6.6.1, with our DFT code for the band gap and the permittivities, and pydefect 0.10.1 for the correction", "known_error": "Four deep acceptors' levels were 0.4 to 1.2 eV deeper than measured; those tests had no larger supercell and no relaxation in the hybrid. This method failed a later check on impurities of many sorts, though it would have passed without the cases in Ge. It missed 6 of 24 measured levels, and we allowed at most a fifth. With each missed one put at a band edge, it was off by 19% of the gap on average, and a guess of mid-gap by 28%. That leaves out 82 more, which it hadn't settled or hadn't been run for. Of the 17 in hosts other than Ge it missed 3, and was off by 14%, against that guess's 25%."}, "notes": ["Charges from +1 to −1 were calculated, in a supercell of 72 atoms whose images lie 9.5 Å apart. There, at one mean-value k-point, away from Γ, VASP relaxed eleven defect structures with PBEsol, and then, with r²SCAN, the best at each charge that the defect held. A relaxation stops, often at its first step in the second functional, once it is predicted to gain under 4 meV more in the first or 8 meV in the second, and that gain is counted. One that runs out of steps may have up to 50 meV left. The size correction (after Kumagai and Oba) uses a static permittivity of 9.6 to 10.6 by axis.", "Each charge's spin was chosen at a k-point that splits degenerate levels, and in PBEsol unless another came close there, so a higher one may be the true one. Only the nearest neighbours are listed, so longer bonds may be left out.", "The remaining notes are on the crystal's structure and ground state.", "The gap in r²SCAN is typically 20 to 30% too narrow, by our tests."], "caution": "Some of these results are doubtful; see the notes after them.", "values": {"host_band_gap_eV": 3.63, "stable_charges": [1, 0, -1], "transition_levels": [{"charges": "+1/0", "above_valence_band_eV": 0.64, "below_conduction_band_eV": 2.99}, {"charges": "0/-1", "above_valence_band_eV": 1.48, "below_conduction_band_eV": 2.15}], "capture_of_a_carrier": {"charge_before": 0, "captures": "electron", "zero_phonon_line_eV": 2.15, "relaxation_energy_eV": 0.71, "mean_phonon_energy_meV": 53, "huang_rhys_factor": 13.2, "classical_barrier_to_nonradiative_capture_eV": 0.74, "emission_peak_if_radiative_eV": 1.44, "emission_width_at_300_K_eV": 0.52}}, "structure": {"cell": {"a": 3.183, "c": 5.183}, "sites": [["Ga", "2b", "1/3", "2/3", 0], ["N", "2b", "1/3", "2/3", 0.3768]], "relaxed_in": "r²SCAN", "starting_structure": "a calculated one from the Materials Project"}, "ground_state": {"method": "r²SCAN", "program": "our DFT code", "energy_above_hull_meV_per_atom": 0, "magnetic_order": "none"}, "notes_on_the_results": {"notes": ["VASP then relaxed the perfect cell and four of the defect's structures in DD-RSH-CAM, on the same lattice. The perfect cell's atoms hardly moved. The valence-band top is the perfect cell's highest level, moved by r²SCAN's step from its k-point to the true top, and the gap of 3.6 eV is DD-RSH-CAM's by our DFT code. DD-RSH-CAM's share of exact exchange falls from 100% at short range to 18% at long range, which is the inverse of the crystal's electronic permittivity, and is half way between at 0.3 Å.", "With r²SCAN, VASP also relaxed the states that are stable or nearly so in a larger supercell, of 140 atoms whose images lie 12.2 Å apart, and corrected them likewise. That changed their energies by +0.08 eV at +1, −0.22 eV at 0 and −0.33 eV at −1. DD-RSH-CAM wasn't run in that cell, and its energies at those charges are given the same changes. A still larger cell might move a level by up to as much again, either way.", "As the Fermi level rises through the gap, the defect's charge goes from +1 to 0, then −1. (+1/0) lies 0.64 eV above the valence-band top and 2.99 eV below the conduction-band bottom. (0/−1) lies 1.48 eV above the valence-band top and 2.15 eV below the conduction-band bottom.", "Counting from the valence-band top, the study from r²SCAN's energies, in HSE06's gap of 3.2 eV, has (+1/0) unsettled at 0.43 eV; (0/−1) at 0.92 eV. That puts (0/−1) 2.28 eV below HSE06's conduction-band bottom. That study's energy at a charge of 0 isn't plain r²SCAN's, whose self-interaction tends to spread a carrier. The trapped hole's energy is taken from its orbital, as calculated in the same structure without that carrier. Not all of that study's levels are settled.", "At a charge of −1, it has 4 N at 2.28 to 2.33 Å, where Ga had 4 N at 1.95 Å. At a charge of 0, with one unpaired electron and 65% of the atoms' spin on one N, it has 4 N at 2.29 to 2.35 Å, where Ga had 4 N at 1.95 Å. At a charge of +1, with two unpaired electrons and 69% of the atoms' spin on two N, it has 4 N at 2.28 to 2.34 Å, where Ga had 4 N at 1.95 Å.", "The defect's own relaxation in DD-RSH-CAM gained 0.17 eV at +1, 0.12 eV at 0 and 0.03 eV at −1. With self-interaction taken out, the study in r²SCAN traps a hole 0.92 eV from the valence-band top, at a charge of 0. Methods can differ by half an eV or more on such a carrier, even on one structure.", "At a charge of 0 the defect can capture an electron from the conduction-band bottom, which frees 2.15 eV. The atoms then move, by 2.7 amu^½ Å in mass-weighted distance, and give 0.71 eV to phonons, so the emission peaks at 1.44 eV. Of that relaxation, 0.16 eV is the correction for the cell's size, mostly for the ions' polarisation beyond it. The motion and its forces are only those within the cell. By the forces that set off that motion, the phonons' mean energy is 53 meV, and so the Huang–Rhys factor is 13. That makes the band 0.46 eV wide at half its height in the cold, and 0.52 eV at 300 K. The two states' parabolas cross 0.74 eV up, which is the classical barrier to capture without light. Any error in DD-RSH-CAM's gap passes into these energies. Stiff modes rule the phonons' mean energy, so the Huang–Rhys factor is a lower bound. This hybrid's light wasn't checked against measurement.", "The functionals r²SCAN, HSE06 and DD-RSH-CAM agree that this defect can turn negative (an acceptor level), but not on whether it can also turn positive (a donor level): in r²SCAN it is stable at a charge of 0 and −1; in HSE06 and DD-RSH-CAM at +1, 0 and −1. A level counts here however deep it is, and needn't dope the crystal. In r²SCAN a state at a disputed charge isn't counted, so that difference may not be real. Further charges may be stable in r²SCAN. Of the levels that can be compared, (+1/0) differs most: HSE06 and DD-RSH-CAM put it 3% and 18% of the way up their gaps, and differ by 15% of the gap. These results aren't independent: each hybrid starts from r²SCAN's structures and spins and tries no other charge, and r²SCAN takes HSE06's band edges.", "Across a series of dopants on Ga's site in this crystal, r²SCAN, HSE06 and DD-RSH-CAM mostly agree on the trend of the levels that all three give as values. Among 13 dopants, 24 pairs of those levels have the same charges and lie at least 5% of the gap apart in some functional, and all three put 23 of these pairs in the same order. That leaves out any level that one of them doesn't settle, on which they may agree less. On whether a dopant can turn positive, negative, both or neither anywhere in the gap, they agree for 11 of the 13 whose stable charges all three give."]}, "run_times": {"this_property": ["Our DFT code, r²SCAN DFPT permittivity and Born charges with their ground state (4 atoms, 486 k-points, further k-points of its own for the field's response): 12 s on 4 vCPUs (Intel Xeon).", "Our DFT code, RPA@r²SCAN dielectric matrix at one q-point with its ground state (4 atoms, 18 k-points, 408 empty bands, 150 eV screening cutoff): 4 s on 4 vCPUs (AMD EPYC).", "Our DFT code, DD-RSH-CAM single point (4 atoms, 245 k-points): 9 s on 16 vCPUs (AMD EPYC).", "Our DFT code, r²SCAN single point (4 atoms, 245 k-points): 5 s on 4 vCPUs (AMD EPYC).", "Our DFT code, HSE06 single point (4 atoms, 245 k-points): 9 s on 16 vCPUs (AMD EPYC).", "Our DFT code, r²SCAN single point with band energies (4 atoms, 486 k-points, bands at 4 k-points): 3 s on 4 vCPUs (AMD EPYC).", "Our DFT code, r²SCAN DFPT Γ-point phonons, permittivity and Born charges with their ground state (4 atoms, 486 k-points, further k-points of its own for the field's response): 17 s on 4 vCPUs (AMD EPYC).", "pydefect, finite-size charge corrections, 25 runs: 2 to 4 s each on 4 vCPUs, summing to 67 s.", "Its runs, timed or not, include those on the perfect crystal, and the semilocal search for the defect's structures."]}}